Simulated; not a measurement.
{"formula": "Sc3CuSe", "space_group": "Cmcm", "property": "electric field gradients and quadrupole couplings", "method": {"name": "r²SCAN", "program": "dft", "known_error": "In our tests on 74 crystals, none a known magnet or with a U, 83 quadrupole couplings lay typically 10% from the measured ones, but small ones can be far off, and in four salts with nearly degenerate d orbitals Fe's Mössbauer splittings were mostly 1.6 to 3 times too large."}, "notes": ["The gradients are for atoms at rest. Vzz is the tensor's principal value of largest size. A coupling is the size of eQVzz/h, for the isotope's tabulated quadrupole moment Q (Stone, IAEA, INDC(NDS)-0833, 2021). A site's number counts its element's sites in the structure's order.", "The gradients are those of the magnetic state, whose order, uneven filling of the orbitals or slight distortion can give a site a gradient or an asymmetry that the structure's symmetry forbids. Where it makes a site's atoms differ, the largest is given. An NQR line leaves out the hyperfine field of that order, which would split it."], "caution": "Some of these results are doubtful; see the notes after them.", "values": {"sites": {"Sc1": {"Vzz_1e21_V_per_m2": 1.64, "asymmetry": 0.69, "isotope": "45Sc", "quadrupole_coupling_size_MHz": 8.73, "highest_NQR_line_MHz": 1.78}, "Sc2": {"Vzz_1e21_V_per_m2": -1.75, "asymmetry": 0.69, "isotope": "45Sc", "quadrupole_coupling_size_MHz": 9.3, "highest_NQR_line_MHz": 1.89}, "Cu": {"Vzz_1e21_V_per_m2": -4.21, "asymmetry": 0.26, "Vzz_axis": "along c", "isotope": "63Cu", "quadrupole_coupling_size_MHz": 22.4, "highest_NQR_line_MHz": 11.3}, "Se": {"Vzz_1e21_V_per_m2": 1.94, "asymmetry": 0.2}}}, "structure": {"cell": {"a": 3.624, "b": 11.936, "c": 9.633}, "sites": [["Sc", "4c", 0, 0.085, 0.25], ["Sc", "8f", 0, 0.3481, 0.0783], ["Cu", "4c", 0, 0.748, 0.25], ["Se", "4a", 0, 0, 0]], "relaxed_in": "r²SCAN", "starting_structure": "a calculated one from the Open Quantum Materials Database"}, "ground_state": {"method": "r²SCAN", "program": "dft", "energy_above_hull_meV_per_atom": 87, "magnetic_order": "antiferromagnetic"}, "notes_on_the_results": {"notes": ["By Löwdin's projections, Cu's d orbitals hold 9.66 electrons, and dxy + dx²−y² − (dxz + dyz)/2 − dz² is −0.01, with z along the axis of Vzz. These counts move charge from anions to cations, so they compare only between sites with like neighbours, and to about 0.03 electron. A positive imbalance makes Vzz more positive, but uneven p orbitals, which aren't counted, often outweigh it.", "At Sc1, Sc2 and Se, a coarser mesh of k-points may change the gradient by up to a quarter, or by 0.04 × 10²¹ V/m² where it is small.", "The remaining notes are on the crystal's structure and ground state.", "Only some starts reach its moments, and DFT often gives such a metal moments that the real one lacks, so this one's may not be real."]}, "run_times": {"this_property": ["r²SCAN single point with electric field gradients, 2 runs (10 atoms, spin-polarised): 2.4 min (960 k-points) and 5.0 min (1,920 k-points) on 16 vCPUs (AMD EPYC).", "r²SCAN single point (10 atoms, 432 k-points, spin-polarised): 1.9 min on 16 vCPUs (AMD EPYC).", "Together these used 2.5 vCPU-hours."]}}